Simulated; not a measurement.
{"material": "amorphous SiO₂/largely crystalline HfO₂ with an oxide layer of 50% Ca and 50% Sc", "family": "dipole layers between amorphous silica and largely crystalline hafnia", "design": {"dopant": "Sc", "codopant": "Ca", "share": 50}, "added_cations_1e14_per_cm2": {"Ca": 3.63, "Sc": 3.63}, "method": "Learned potentials made this structure. NEP89 quenched the two films, and PET-MAD relaxed them, and then, with every mass set to 25 u, melted the middle of the stack at 5000 K, held it at 3200 K for 4.5 ps, cooled it to 1400 K in 9 ps and then to 100 K, and relaxed it. r²SCAN at 500 eV (PAW, Γ point, dipole correction) then relaxed it for up to 12 steps, towards 0.12 eV/Å. Atoms tagged 0 stayed where the potentials put them, and those tagged 2 moved as one body. The undoped stacks' and crystalline oxides' values were calculated beforehand in the DFT code, with the same PAW files. A threshold shift is the vacuum step of a blank, which is the same stack with a layer of HfO₂, less this stack's.", "check_against_measurements": "This method missed its check: for six elements, differences between mean shifts were 0.32 V off, where 0.25 was allowed and predicting no change gives 0.44. That supports a large change's direction, and not its size. The other quantities are unchecked. No measured shift was compared for Ca. Measured with Sc alone, in other stacks: −0.05 V for a whole film of its oxide, with fixed charge taken out (Adachi et al., ECS Transactions 11(4), 157, 2007).", "limits": "There is no silicon channel, gate metal or fixed charge, and the layer was put at the interface by hand. The potentials have no explicit long-range electrostatics. PET-MAD's energies favour large dipoles more than r²SCAN's do, so it probably exaggerates differences between layers. The slab's free faces can set its gap. The melt's height is fixed by an assumed volume for each oxide, which the added thickness mostly repeats.", "note": "This is one small glass. Its step scatters from glass to glass by 0.6 to 1.2 V, depending on the layer, so only the mean of many is a prediction. A state's shares are as the DFT code divides it among the atoms, and another division would give other shares.", "zero_of_the_shifts": "The blank only adds HfO₂ to HfO₂, which should shift nothing, yet its vacuum step lies 0.26 ± 0.05 V from that of the stack with no layer, for an unknown cause. So the zero of these shifts is unsure by about that much, and those from the blank were mostly more negative than the measured ones.", "threshold_shift_of_all_cells_V": {"mean": -0.496, "standard_error": 0.076, "cells": 128, "mean_from_the_stack_with_no_layer": -0.231}, "r2SCAN": {"vacuum_step_hafnia_less_silica_eV": -1.224, "slab_gap_eV": 4.032, "highest_filled_state_shares": {"O": 0.94, "Si": 0.04, "Hf": 0.0, "Ca": 0.01, "Sc": 0.0}, "lowest_empty_state_shares": {"O": 0.4, "Si": 0.0, "Hf": 0.59, "Ca": 0.0, "Sc": 0.0}, "threshold_shift_V": -0.071, "largest_force_left_eV_per_angstrom": 0.099, "dopants": {"Ca": {"effective_coordination_number": 4.28, "oxygen_bond_angstrom": 2.323, "share_of_its_oxygens_on_Si": 0.61, "share_of_its_oxygens_on_Hf": 0.5}, "Sc": {"effective_coordination_number": 4.61, "oxygen_bond_angstrom": 2.072, "share_of_its_oxygens_on_Si": 0.5, "share_of_its_oxygens_on_Hf": 0.61}}, "Si_O_Si_bridges": 40, "oxygens_on_one_Si": 16, "O_O_bonds": 0}, "structure_from_the_learned_potentials": {"cell_angstrom": [10.5, 10.5, 29.0], "elements": "O O Si O O O O Si O O O Si O O O Si O Si Si O O O O O O O Si O Si Si O O O Si O O Si O Si O Si O O O O Si O O Si O Si O O O O Si O O Si O O Si Si O O Si Si O Si Si O O O O Hf O O O O O O O O O Hf Hf O Hf Hf O O Hf O Hf O O O Hf O Hf Hf O O O O O O Hf Hf O O O Hf Hf O O Hf O Hf O O Hf O O O Hf O O O O Hf Hf O Hf O O O Hf O O O O Hf Hf O Ca Sc O Sc O Ca Ca O O Ca O O O O Sc O Sc", "tags": "100010011000011001001011001001101010111110011001111100111000010011110011221211122212221211122112112121212221221112121211222212211112221121112121111111111111111111", "positions_angstrom": [[6.427, 9.188, 10.005], [10.329, 9.98, 5.595], [3.38, 1.358, 6.298], [6.757, 5.049, 8.492], [0.778, 9.212, 9.997], [6.169, 8.656, 5.794], [4.841, 9.188, 7.977], [8.608, 7.202, 11.806], [8.072, 3.34, 13.024], [3.032, 5.545, 5.37], [8.821, 7.913, 5.671], [7.364, 7.682, 6.338], [7.902, 3.769, 6.523], [8.074, 7.232, 10.284], [2.163, 6.688, 13.789], [0.332, 0.782, 6.413], [10.494, 8.426, 7.703], [4.882, 2.03, 8.748], [10.331, 9.633, 8.792], [9.469, 2.91, 8.519], [9.303, 4.326, 10.786], [4.723, 3.605, 9.119], [3.154, 9.173, 13.283], [5.073, 0.794, 9.76], [10.488, 4.592, 6.815], [1.016, 7.548, 5.404], [10.316, 3.423, 9.855], [3.54, 8.05, 6.032], [9.413, 3.357, 6.958], [4.036, 10.171, 12.274], [6.55, 2.333, 8.56], [0.295, 0.471, 8.017], [0.39, 2.233, 10.695], [10.304, 8.426, 6.073], [3.944, 9.36, 10.756], [1.853, 0.997, 5.977], [0.774, 8.44, 11.421], [7.966, 5.855, 12.428], [3.081, 7.608, 12.794], [0.072, 2.965, 14.032], [1.239, 0.761, 16.259], [9.912, 2.078, 6.091], [6.963, 6.157, 6.034], [6.76, 3.9, 10.9], [0.87, 4.56, 9.279], [3.625, 4.202, 6.136], [1.872, 6.428, 7.535], [3.398, 1.099, 12.311], [7.708, 8.459, 9.352], [5.605, 9.965, 12.696], [6.327, 3.787, 9.362], [0.371, 9.609, 12.476], [3.558, 1.579, 7.905], [3.666, 2.724, 5.446], [0.862, 2.21, 16.885], [4.938, 9.687, 9.546], [10.202, 7.24, 11.668], [4.324, 0.111, 5.831], [2.386, 6.914, 6.051], [5.187, 4.408, 6.503], [7.48, 7.823, 7.937], [1.252, 7.066, 15.139], [4.714, 9.126, 6.376], [2.556, 3.998, 7.359], [2.179, 7.638, 11.456], [8.066, 4.357, 11.792], [9.034, 2.449, 14.01], [4.58, 7.039, 12.947], [6.7, 4.818, 6.88], [1.29, 4.928, 7.771], [0.577, 5.695, 15.548], [8.795, 9.686, 9.37], [6.407, 5.646, 23.566], [1.157, 8.4, 21.806], [7.161, 2.866, 16.985], [1.149, 5.672, 21.614], [9.364, 6.782, 19.173], [1.034, 4.727, 17.985], [6.302, 4.319, 19.99], [4.661, 8.402, 21.794], [4.659, 0.426, 21.609], [6.407, 0.396, 23.562], [8.419, 2.602, 15.509], [2.904, 5.647, 23.56], [9.91, 9.52, 22.103], [8.155, 1.683, 23.198], [2.852, 4.195, 19.938], [8.156, 6.932, 23.196], [1.499, 2.912, 18.804], [0.1, 1.407, 19.297], [5.414, 2.114, 18.8], [4.657, 1.684, 23.192], [4.656, 3.15, 21.803], [4.528, 0.467, 19.434], [5.105, 9.1, 15.359], [9.907, 8.084, 23.63], [4.69, 9.786, 17.796], [7.983, 8.414, 19.157], [6.405, 8.087, 23.618], [4.573, 4.049, 18.806], [4.657, 6.936, 23.187], [5.512, 4.004, 16.675], [6.405, 2.837, 23.627], [2.657, 1.186, 19.262], [1.153, 3.147, 21.803], [9.904, 5.642, 23.566], [8.163, 8.396, 21.805], [9.546, 9.599, 14.097], [9.902, 4.266, 22.096], [9.903, 2.835, 23.623], [0.09, 8.133, 14.872], [7.825, 4.933, 17.421], [8.133, 5.022, 19.442], [2.903, 4.268, 22.096], [9.715, 9.555, 19.936], [2.91, 8.086, 23.617], [1.277, 9.922, 19.346], [9.91, 0.394, 23.575], [6.528, 9.983, 16.498], [5.97, 1.407, 16.154], [2.904, 2.836, 23.623], [2.91, 9.519, 22.092], [8.162, 0.421, 21.618], [4.658, 5.672, 21.61], [6.848, 6.76, 19.329], [1.155, 1.683, 23.195], [2.911, 0.395, 23.56], [2.975, 3.734, 14.946], [1.369, 10.05, 17.353], [6.35, 9.458, 20.004], [8.709, 1.08, 19.573], [6.407, 4.268, 22.097], [8.153, 3.143, 21.803], [1.154, 6.934, 23.194], [9.987, 4.361, 20.043], [8.152, 2.789, 18.764], [8.154, 5.671, 21.614], [0.728, 6.074, 19.393], [4.633, 5.978, 18.037], [3.139, 9.398, 20.055], [1.152, 0.425, 21.614], [7.697, 9.5, 14.972], [6.413, 9.519, 22.092], [6.402, 6.279, 17.083], [2.8, 0.782, 15.711], [4.037, 5.727, 14.886], [1.076, 3.866, 15.581], [1.423, 7.854, 19.038], [6.148, 8.228, 13.863], [6.12, 6.591, 15.184], [1.22, 1.428, 12.519], [4.635, 7.551, 19.672], [2.507, 7.577, 16.063], [8.885, 0.971, 13.287], [7.367, 0.275, 11.682], [8.087, 8.496, 12.655], [7.214, 8.16, 17.311], [0.208, 0.374, 15.111], [3.192, 3.121, 17.62], [4.059, 2.468, 15.981], [7.937, 0.019, 18.098], [3.369, 9.334, 16.263]]}, "structure_after_r2SCAN": {"cell_angstrom": [10.5, 10.5, 29.0], "elements": "O O Si O O O O Si O O O Si O O O Si O Si Si O O O O O O O Si O Si Si O O O Si O O Si O Si O Si O O O O Si O O Si O Si O O O O Si O O Si O O Si Si O O Si Si O Si Si O O O O Hf O O O O O O O O O Hf Hf O Hf Hf O O Hf O Hf O O O Hf O Hf Hf O O O O O O Hf Hf O O O Hf Hf O O Hf O Hf O O Hf O O O Hf O O O O Hf Hf O Hf O O O Hf O O O O Hf Hf O Ca Sc O Sc O Ca Ca O O Ca O O O O Sc O Sc", "tags": "100010011000011001001011001001101010111110011001111100111000010011110011221211122212221211122112112121212221221112121211222212211112221121112121111111111111111111", "positions_angstrom": [[6.446, 9.241, 9.985], [10.329, 9.98, 5.595], [3.38, 1.358, 6.298], [6.757, 5.049, 8.492], [0.819, 9.188, 9.978], [6.169, 8.656, 5.794], [4.841, 9.188, 7.977], [8.624, 7.015, 11.726], [8.213, 3.066, 12.974], [3.032, 5.545, 5.37], [8.821, 7.913, 5.671], [7.364, 7.682, 6.338], [7.902, 3.769, 6.523], [7.924, 7.137, 10.278], [2.13, 6.297, 13.631], [0.332, 0.782, 6.413], [10.494, 8.426, 7.703], [4.854, 2.015, 8.782], [10.331, 9.633, 8.792], [9.469, 2.91, 8.519], [9.398, 4.191, 10.81], [4.723, 3.605, 9.119], [3.155, 8.82, 13.284], [4.958, 0.778, 9.804], [10.488, 4.592, 6.815], [1.016, 7.548, 5.404], [10.396, 3.343, 9.83], [3.54, 8.05, 6.032], [9.413, 3.357, 6.958], [4.069, 9.854, 12.353], [6.512, 2.28, 8.542], [0.295, 0.471, 8.017], [0.527, 2.142, 10.618], [10.304, 8.426, 6.073], [3.986, 9.2, 10.765], [1.853, 0.997, 5.977], [0.812, 8.274, 11.33], [8.04, 5.66, 12.408], [3.071, 7.285, 12.721], [0.18, 2.551, 14.082], [1.318, 0.221, 16.333], [9.912, 2.078, 6.091], [6.963, 6.157, 6.034], [6.839, 3.771, 10.871], [0.9, 4.529, 9.274], [3.625, 4.202, 6.136], [1.872, 6.428, 7.535], [3.474, 0.802, 12.455], [7.689, 8.422, 9.368], [5.622, 9.583, 12.794], [6.342, 3.75, 9.341], [0.427, 9.343, 12.486], [3.558, 1.579, 7.905], [3.666, 2.724, 5.446], [0.929, 1.648, 16.988], [4.924, 9.67, 9.555], [10.196, 7.086, 11.426], [4.324, 0.111, 5.831], [2.386, 6.914, 6.051], [5.187, 4.408, 6.503], [7.48, 7.823, 7.937], [1.267, 6.61, 15.029], [4.714, 9.126, 6.376], [2.556, 3.998, 7.359], [2.2, 7.431, 11.359], [8.153, 4.149, 11.79], [9.127, 2.123, 13.994], [4.574, 6.708, 12.89], [6.7, 4.818, 6.88], [1.29, 4.928, 7.771], [0.658, 5.228, 15.493], [8.822, 9.605, 9.422], [6.505, 4.876, 23.614], [1.255, 7.63, 21.854], [7.287, 2.264, 17.016], [1.247, 4.902, 21.662], [9.472, 6.078, 19.244], [1.162, 4.104, 17.972], [6.428, 3.606, 20.035], [4.759, 7.632, 21.842], [4.758, -0.344, 21.657], [6.505, -0.374, 23.61], [8.462, 2.225, 15.466], [3.003, 4.877, 23.608], [10.008, 8.75, 22.151], [8.253, 0.913, 23.247], [2.919, 3.517, 20.005], [8.254, 6.162, 23.244], [1.56, 2.25, 18.898], [0.164, 0.713, 19.363], [5.476, 1.428, 18.937], [4.755, 0.914, 23.24], [4.754, 2.38, 21.851], [4.584, -0.205, 19.512], [5.168, 8.578, 15.377], [10.005, 7.314, 23.679], [4.757, 9.153, 17.848], [8.082, 7.702, 19.172], [6.503, 7.317, 23.666], [4.666, 3.386, 18.901], [4.755, 6.166, 23.235], [5.609, 3.366, 16.81], [6.503, 2.067, 23.675], [2.715, 0.528, 19.369], [1.251, 2.377, 21.851], [10.002, 4.872, 23.614], [8.261, 7.626, 21.854], [9.595, 9.221, 14.115], [10.0, 3.496, 22.144], [10.002, 2.065, 23.672], [0.087, 7.661, 14.774], [7.912, 4.309, 17.453], [8.243, 4.329, 19.47], [3.001, 3.498, 22.144], [9.8, 8.851, 19.981], [3.008, 7.316, 23.665], [1.35, 9.264, 19.394], [10.008, -0.376, 23.623], [6.6, 9.364, 16.591], [6.088, 0.803, 16.25], [3.002, 2.066, 23.671], [3.008, 8.749, 22.14], [8.26, -0.349, 21.666], [4.756, 4.902, 21.658], [6.953, 6.059, 19.353], [1.253, 0.913, 23.243], [3.009, -0.375, 23.608], [3.041, 3.268, 15.112], [1.47, 9.479, 17.397], [6.448, 8.724, 20.048], [8.778, 0.384, 19.633], [6.505, 3.498, 22.145], [8.251, 2.373, 21.851], [1.252, 6.164, 23.243], [10.127, 3.622, 20.058], [8.277, 2.098, 18.773], [8.252, 4.901, 21.662], [0.851, 5.4, 19.437], [4.7, 5.322, 18.122], [3.21, 8.699, 20.1], [1.25, -0.345, 21.662], [7.774, 8.997, 15.044], [6.511, 8.749, 22.14], [6.424, 5.605, 17.094], [2.871, 0.26, 15.773], [3.99, 5.281, 14.744], [1.155, 3.406, 15.762], [1.488, 7.186, 19.064], [6.181, 7.763, 13.884], [6.07, 6.032, 15.215], [1.286, 1.179, 12.438], [4.747, 6.933, 19.673], [2.55, 7.088, 15.935], [8.941, 0.637, 13.316], [7.343, 0.023, 11.847], [8.135, 8.264, 12.644], [7.248, 7.488, 17.341], [0.236, -0.109, 15.22], [3.298, 2.44, 17.729], [4.154, 1.939, 16.045], [8.029, -0.673, 18.158], [3.435, 8.813, 16.287]]}, "run_times": ["melt and quench of 2 cells with the learned potential PET-MAD, 64 runs (162 atoms): 2,606 to 8,072 s each on 4 vCPUs (AMD EPYC, Intel Xeon).", "r²SCAN relaxation, 128 runs (162 atoms): 84 to 991 s each on 16 vCPUs (AMD EPYC, Intel Xeon).", "HSE06 single point, 4 runs (162 atoms): 425 to 813 s each on 16 vCPUs (AMD EPYC, Intel Xeon)."]}